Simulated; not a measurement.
{"formula": "Fe3Se8", "space_group": "R-3", "property": "band gap", "method": {"name": "HSE06, without phonons or spin–orbit coupling", "program": "dft", "known_error": "In our tests HSE06 left no gap in two magnets that are measured to have one of about 1 eV or more."}, "notes": ["The calculation keeps the crystal's symmetry, so it could miss a gap that needs orbitals or charges to order, or atoms to pair.", "The remaining notes are on the crystal's structure and ground state.", "Without a U, r²SCAN can turn an insulating sulfide or selenide with moments into a metal, as r²SCAN did GaV₄S₈ in our tests, though most such metals had no gap in HSE06 either.", "r²SCAN can give a metal moments that are too large, or that the real one lacks, and can choose the wrong order."], "caution": "The crystal's structure or ground state is in some doubt; see the notes after the results.", "structure": {"cell": {"a": 8.701, "c": 10.538}, "sites": [["Fe", "9d", 0.5, 0, 0.5], ["Se", "6c", 0, 0, 0.1152], ["Se", "18f", 0.0179, 0.265, 0.3684]], "relaxed_in": "r²SCAN", "starting_structure": "a calculated one from the Alexandria database"}, "values": {"band_gap_eV": 0.0}, "ground_state": {"method": "r²SCAN", "program": "dft", "energy_above_hull_meV_per_atom": 66, "band_gap_eV": 0.0, "magnetic_order": "ferrimagnetic", "kind_of_order_is_decided_in_this_method": false}, "notes_on_the_results": {"notes": ["Neither spin has a gap at the Fermi level in HSE06.", "The remaining notes are on the crystal's structure and ground state.", "The magnetic order is undecided, since the lowest states are too close to rank with confidence.", "In its magnetic order, a distortion strains the crystal by up to 0.3% and shifts atoms by up to 0.04 Å, which is averaged out in the structure that is given."]}, "run_times": {"this_property": ["HSE06 single point with band energies, 2 runs (11 atoms, 90 k-points, bands at 12 k-points, spin-polarised): 4.8 to 5.9 min each on 16 vCPUs (AMD EPYC).", "PBEsol+U single point, 6 runs (11 atoms, 16 k-points, spin-polarised): 10 to 18 s each on 4 vCPUs (AMD EPYC), summing to 93 s.", "PBEsol+U search for the lowest filling of the orbitals (11 atoms, 16 k-points, spin-polarised, light settings): 3.0 min on 4 vCPUs (AMD EPYC).", "Together these used 3.2 vCPU-hours."]}}